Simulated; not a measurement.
{"formula": "Zn3TeS2", "space_group": "Cc", "property": "quasiparticle band gap", "method": {"name": "G₀W₀ from r²SCAN, without phonons or spin–orbit coupling, but for the values that name the coupling", "program": "dft", "known_error": "In our tests on 16 semiconductors with heavy atoms, none an oxide, G₀W₀ from r²SCAN missed the measured band gap by 0.2 eV on average without spin–orbit coupling, and by 0.13 with it."}, "notes": ["For the gap with spin–orbit coupling, each band edge is moved as the coupling moves it in r²SCAN.", "The DFT code gives the quasiparticle levels, and our own scripts extrapolate them in plane waves and k-points and interpolate them onto a denser mesh of k-points."], "structure": {"cell": {"a": 6.892, "b": 11.947, "c": 6.883, "beta": 109.35}, "sites": [["Zn", "4a", 0, 0.0813, 0], ["Zn", "4a", 0.0364, 0.2355, 0.5024], ["Zn", "4a", 0.0448, 0.3992, 0.0326], ["Te", "4a", 0.4021, 0.0859, 0.1348], ["S", "4a", 0.4005, 0.2568, 0.6369], ["S", "4a", 0.4021, 0.4171, 0.1359]], "relaxed_in": "r²SCAN", "starting_structure": "a calculated one from the Alexandria database"}, "values": {"band_gap_eV": 2.89, "gap_type": "direct", "valence_top_at": "Γ", "conduction_bottom_at": "Γ", "least_direct_gap_eV": 2.89, "numerical_error_eV": 0.07, "quasiparticle_weight_at_valence_top": 0.78, "quasiparticle_weight_at_conduction_bottom": 0.81, "gap_between_the_same_states_in_r²SCAN_eV": 2.05, "gap_between_the_same_states_with_bare_exchange_eV": 8.6, "band_gap_with_spin_orbit_eV": 2.79, "least_direct_gap_with_spin_orbit_eV": 2.79}, "ground_state": {"method": "r²SCAN", "program": "dft", "energy_above_hull_meV_per_atom": 42, "band_gap_eV": 2.05, "band_gap_with_spin_orbit_eV": 1.95, "magnetic_order": "none"}, "notes_on_the_results": {"notes": ["On 24 k-points, with the screening and the empty bands cut off at 100 eV, G₀W₀'s gap is an unconverged 2.85 eV. Extrapolating the mesh, from 8 and 24 points, changes that by +0.04 eV. Extrapolating the basis, by runs with harder PAW files and cutoffs of up to 260 eV on a coarser mesh, and by a remainder that is fitted to higher cutoffs in small cells, changes it by −0.01 eV. The numerical error is about ±0.07 eV, mostly from the basis."]}, "run_times": {"this_property": ["G₀W₀@r²SCAN quasiparticle energies with their ground state, 3 runs (12 atoms): from 16 s (4 k-points, 671 bands, 100 eV screening cutoff) to 27 s (2×2×2 k-mesh, 671 bands, 100 eV screening cutoff) on 4 vCPUs (AMD EPYC), summing to 66 s.", "G₀W₀@r²SCAN quasiparticle energies with their ground state, 2 runs (12 atoms): 17 s (4 k-points, 1,375 bands, 165 eV screening cutoff) and 35 s (24 k-points, 671 bands, 100 eV screening cutoff) on 16 vCPUs (AMD EPYC).", "G₀W₀@r²SCAN quasiparticle energies with their ground state (12 atoms, 4 k-points, 2,633 bands, 260 eV screening cutoff): 71 s on 60 vCPUs (AMD EPYC).", "r²SCAN single point with band energies (12 atoms, 36 k-points, bands at 6 k-points): 8 s on 4 vCPUs (Intel Xeon 6975P-C).", "r²SCAN+SOC single point with band energies (12 atoms, 36 k-points, with a search for the band edges over many further k-points): 70 s on 4 vCPUs (Intel Xeon Platinum 8488C).", "Together these used 94 vCPU-minutes."]}}